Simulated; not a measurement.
{"formula": "ZnGeAs2", "space_group": "I-42d", "property": "core-level shift in X-ray photoemission", "of": {"line": "Ge 3d", "reference": "germanium, in space group 227"}, "method": {"name": "r²SCAN without spin–orbit coupling, with a core electron taken out of one atom in a supercell of 64 atoms, and the valence electrons relaxed (ΔSCF). Our own script subtracts the reference crystal's result", "program": "VASP 6.6.1, with our DFT code and pydefect 0.10.1 for a charged supercell's images", "known_error": "In our tests on 31 lines of mostly covalent crystals with a gap and no oxygen or halogen, it missed the measured shifts by 0.3 eV on average, usually too high, and by about 0.9 in diamond, AlN and ZnS, while in ionic oxides most shifts were about 1 eV too high."}, "notes": ["The hole leaves the supercell charged. The screening part includes a correction of +0.14 eV for its periodic images, with the electrons' permittivity of 13.3 to 13.9 that our DFT code gives in r²SCAN.", "Counted from the valence band's top, as the known error's measurements of such crystals are too, a shift tells as much of that top as of the atom's charge. Counted from the Fermi level, as most spectra are, the line would lie higher by up to that top's real distance from the conduction band. The top is r²SCAN's, whose error differs between kinds of state, so a small shift between two crystals with unlike tops may be the functional's.", "The reference is counted from its valence band's top, so the shift is higher than it would be from its Fermi level, by up to its gap. The reference's hole is corrected for its periodic images, and that is subtracted with it.", "A positive shift is a higher binding energy than the reference's. The initial-state part is from the level's depth in the ground state, and the screening part is positive where the hole is screened less well than in the reference. Satellites, vibrations and surfaces are left out.", "The level's depth is from the crystal's own cell, and the screening part from two runs of the supercell with the same settings, with the hole and without. There the hole's atom is a species of its own, and the others may have softer PAW files.", "The reference was calculated at its measured structure."], "caution": "The crystal's structure or ground state is in some doubt; see the notes after the results.", "values": {"binding_energy_from_the_valence_band_top_eV": 29.82, "binding_energy_shift_eV": 0.46, "initial_state_part_eV": 0.42, "screening_part_eV": 0.05, "counted_from": "the valence band's top", "reference_counted_from": "the valence band's top"}, "structure": {"cell": {"a": 5.673, "c": 11.199}, "sites": [["Zn", "4a", 0, 0, 0], ["Ge", "4b", 0, 0, 0.5], ["As", "8d", 0.2511, 0.25, 0.125]], "relaxed_in": "r²SCAN", "starting_structure": "a measured one from the Crystallography Open Database"}, "ground_state": {"method": "r²SCAN", "program": "our DFT code", "energy_above_hull_meV_per_atom": 0, "magnetic_order": "none"}, "notes_on_the_results": {"notes": ["The remaining notes are on the crystal's structure and ground state.", "Only estimates put some other structures of this formula higher, so one may still be lower. They rest partly on a stored DFT result in our DFT code's r²SCAN+rVV10, shifted by a fit to the scale of our DFT code's r²SCAN, and partly on a structure that a learned potential relaxed, and DFT didn't.", "At its size, the gap in r²SCAN is typically 20 to 40% too narrow, by our tests, and can be under half the real one."]}, "run_times": {"this_property": ["Our DFT code, r²SCAN DFPT permittivity and Born charges with their ground state (8 atoms, 200 k-points, further k-points of its own for the field's response): 65 s on 16 vCPUs (AMD EPYC).", "Our DFT code, r²SCAN DFPT permittivity and Born charges with their ground state (2 atoms, 9×9×9 k-mesh, 9×9×9 k-mesh for the density and further k-points of its own for the field's response): 6 s on 4 vCPUs (AMD EPYC).", "pydefect, image-charge correction, 2 runs: 2 to 3 s each on 4 vCPUs (AMD EPYC).", "Its runs, timed or not, include those on its reference."]}}